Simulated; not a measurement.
{"formula": "SbTeSe", "space_group": "C2/m", "property": "electronic permittivity and Born charges", "method": {"name": "HSE06 perturbation theory, with the ions held, on the structure from r²SCAN+rVV10", "program": "dft", "known_error": "In our tests of HSE06 on 19 crystals without moments, the electronic permittivity was typically 2% from the measured one, and at worst 35% too low."}, "notes": ["HSE06, or a U, can also open a gap in a crystal that is really a metal, and an insulator's response then doesn't apply to it.", "The structure's stability wasn't tested in HSE06.", "The remaining notes are on the crystal's structure and ground state.", "The ground state's two gaps alone don't show whether spin–orbit coupling has inverted the bands."], "caution": "Some of these results are doubtful; see the notes after them.", "values": {"electronic_permittivity": null, "refractive_index": null, "principal_refractive_indices": null, "birefringence": null, "reflectance_below_the_gap": null, "electronic_polarisability_Å3_per_formula_unit": null, "electronic_permittivity_tensor": null, "born_charges_e": null}, "structure": {"cell": {"a": 14.282, "b": 4.186, "c": 6.737, "beta": 114.72}, "sites": [["Sb", "4i", 0.2295, 0, 0.2387], ["Te", "4i", 0.4181, 0, 0.0624], ["Se", "4i", 0.1349, 0, 0.4889]], "relaxed_in": "r²SCAN+rVV10", "starting_structure": "a calculated one from the Alexandria database"}, "ground_state": {"method": "r²SCAN+rVV10", "program": "dft", "energy_above_hull_meV_per_atom": 48, "magnetic_order": "none"}, "notes_on_the_results": {"notes": ["The numbers that follow are only as calculated, and are too unsure to count as results. The response to a field didn't converge with the k-points of our usual mesh, and no finer one was run.", "Electronic permittivity ε∞, with the ions held: 17.76 along b, and from 12.55 to 17.55 in the plane of a and c, with a mean of 15.95. Well below the gap and above the vibrations, the mean gives a refractive index of 3.994, and the birefringence is 0.672. Light that passes straight through the layers has indices of 3.811 and 4.215, which differ by 0.403.", "Born charges in e, as means over directions: Sb +4.41 (principal values +0.77, +4.68 and +7.80), Te −1.59 (principal values −3.33, −1.89 and +0.43), Se −2.82 (principal values −4.47, −2.96 and −1.02).", "The crystal has no gap in r²SCAN+rVV10, and a separate run found one of 0.30 eV in HSE06. Band gap in HSE06, with spin–orbit coupling: 0.20 eV, against 0.30 eV without it. With it the least direct gap is 0.56 eV.", "Where the gap without exact exchange is narrow or closed, as it is here, HSE06's electronic permittivity can be far off.", "The remaining notes are on the crystal's structure and ground state.", "The ground state's bands, in r²SCAN+rVV10, touch or overlap only slightly, and that functional can close a real gap."]}, "run_times": {"this_property": ["HSE06 single point (6 atoms, 48 k-points): 17 s on 16 vCPUs (AMD EPYC).", "HSE06 DFPT permittivity and Born charges with their ground state (6 atoms, 48 k-points): 35 min on 16 vCPUs (AMD EPYC).", "Together these used 9.4 vCPU-hours."]}}